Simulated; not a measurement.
{"material": "amorphous SiO₂/largely crystalline HfO₂ with an oxide layer of 50% Eu and 50% La", "family": "dipole layers between amorphous silica and largely crystalline hafnia", "design": {"dopant": "La", "codopant": "Eu", "share": 50}, "added_cations_1e14_per_cm2": {"Eu": 3.63, "La": 3.63}, "method": "Learned potentials made this structure. NEP89 quenched the two films, and PET-MAD relaxed them, and then, with every mass set to 25 u, melted the middle of the stack at 5000 K, held it at 3200 K for 4.5 ps, cooled it to 1400 K in 9 ps and then to 100 K, and relaxed it. r²SCAN in VASP at 420 eV (PAW, Γ point, dipole correction) then relaxed it for up to 12 steps, towards 0.12 eV/Å. Atoms tagged 0 stayed where the potentials put them, and those tagged 2 moved as one body. A threshold shift is the vacuum step of a blank, which is the same stack with a layer of HfO₂, less this stack's. The learned potential is poor for open 4f shells, so it melted Y in place of Eu, and only the DFT relaxation tells the two apart. There Eu is trivalent, with its 4f electrons held in the core, so their levels are left out of the gap. Our DFT code has no PAW file of Eu, Gd or Yb with 4f in the core, so VASP calculated these cells. The undoped ones are our DFT code's.", "check_against_measurements": "This method missed its check: for six elements, differences between mean shifts were 0.32 V off, where 0.25 was allowed and predicting no change gives 0.44. That supports a large change's direction, and not its size. The other quantities are unchecked. No measured shift was compared for Eu.", "limits": "There is no silicon channel, gate metal or fixed charge, and the layer was put at the interface by hand. The potentials have no explicit long-range electrostatics. PET-MAD's energies favour large dipoles more than r²SCAN's do, so it probably exaggerates differences between layers. The slab's free faces can set its gap. The melt's height is fixed by an assumed volume for each oxide, which the added thickness mostly repeats.", "note": "This is one small glass. Its step scatters from glass to glass by 0.6 to 1.2 V, depending on the layer, so only the mean of many is a prediction. A state's shares are of its weight inside VASP's PAW spheres, and another division would give other shares.", "zero_of_the_shifts": "The blank only adds HfO₂ to HfO₂, which should shift nothing, yet its vacuum step lies 0.26 ± 0.05 V from that of the stack with no layer, for an unknown cause. So the zero of these shifts is unsure by about that much, and those from the blank were mostly more negative than the measured ones.", "threshold_shift_of_all_cells_V": {"mean": -0.536, "standard_error": 0.068, "cells": 127, "mean_from_the_stack_with_no_layer": -0.275}, "r2SCAN": {"vacuum_step_hafnia_less_silica_eV": -0.842, "slab_gap_eV": 3.993, "highest_filled_state_shares": {"O": 0.92, "Si": 0.0, "Hf": 0.06, "Eu": 0.01, "La": 0.01}, "lowest_empty_state_shares": {"O": 0.14, "Si": 0.0, "Hf": 0.84, "Eu": 0.01, "La": 0.02}, "threshold_shift_V": -0.248, "largest_force_left_eV_per_angstrom": 0.296, "dopants": {"Eu": {"effective_coordination_number": 5.3, "oxygen_bond_angstrom": 2.299, "share_of_its_oxygens_on_Si": 0.25, "share_of_its_oxygens_on_Hf": 0.7}, "La": {"effective_coordination_number": 4.41, "oxygen_bond_angstrom": 2.354, "share_of_its_oxygens_on_Si": 0.38, "share_of_its_oxygens_on_Hf": 0.5}}, "Si_O_Si_bridges": 44, "oxygens_on_one_Si": 8, "O_O_bonds": 0}, "structure_from_the_learned_potentials": {"cell_angstrom": [10.5, 10.5, 29.0], "elements": "O O O Si O O Si Si O O O O O O Si O O Si Si O O O Si O O Si Si Si Si O O O Si Si O O O O O O O O O Si O Si O O O O O O Si Si Si O Si O Si O Si O O Si O Si Si O O O O O O O Hf Hf O O O Hf O O O Hf O Hf Hf O O O O Hf O Hf O O Hf O Hf O Hf O O Hf O Hf O O O O O O Hf O O O O Hf Hf Hf O O O O O Hf O Hf O O O Hf Hf Hf O O Hf O Hf O O O O O Eu O O O O O Eu O La O O La O O O Eu La La O Eu", "tags": "01010100010011000111100111110000001010000111001100110011100000001111001121211112211112222111111121111222212212222111221122211112121121122122112111111111111111111111", "positions_angstrom": [[1.491, 1.993, 8.724], [2.266, 4.248, 10.159], [9.067, 2.102, 5.218], [2.973, 9.511, 11.249], [9.126, 8.83, 7.376], [0.7, 7.101, 13.976], [10.117, 4.784, 8.1], [3.852, 3.66, 6.387], [1.049, 8.034, 7.443], [5.762, 8.712, 9.182], [8.272, 7.332, 5.376], [5.706, 0.946, 7.945], [7.346, 2.248, 9.594], [0.104, 10.186, 8.84], [5.2, 6.271, 7.002], [8.322, 10.027, 5.181], [3.523, 3.583, 7.947], [1.008, 0.692, 9.721], [0.868, 4.732, 10.914], [0.582, 3.908, 12.23], [2.058, 8.776, 12.374], [2.605, 4.09, 5.475], [10.39, 8.672, 8.379], [2.31, 10.231, 9.988], [6.245, 6.3, 12.615], [7.18, 2.481, 11.182], [6.703, 9.047, 10.451], [7.508, 5.298, 12.479], [1.323, 4.971, 5.85], [8.034, 4.657, 5.572], [4.728, 7.453, 5.996], [4.507, 6.543, 8.449], [7.152, 0.854, 8.696], [3.943, 8.838, 6.292], [3.66, 8.157, 10.523], [4.949, 4.838, 6.298], [10.245, 4.739, 9.716], [9.481, 3.463, 7.396], [6.614, 1.457, 5.5], [8.233, 0.871, 7.477], [0.058, 4.29, 5.11], [7.546, 10.291, 9.831], [3.962, 2.987, 12.658], [4.314, 8.073, 9.025], [1.112, 4.947, 7.478], [1.286, 8.006, 5.83], [0.331, 1.03, 11.112], [3.759, 2.166, 10.144], [4.82, 10.1, 5.865], [6.773, 6.34, 7.263], [6.868, 4.094, 11.478], [10.078, 7.541, 9.522], [9.26, 3.594, 5.779], [5.319, 1.043, 6.355], [2.716, 2.973, 9.192], [6.045, 9.305, 11.85], [4.218, 1.76, 11.654], [9.29, 6.03, 7.461], [9.034, 8.709, 5.751], [0.013, 8.662, 5.102], [8.076, 6.075, 6.379], [2.578, 8.879, 5.442], [1.52, 6.485, 5.353], [8.101, 0.973, 5.855], [7.728, 7.82, 10.526], [0.972, 7.569, 12.471], [9.185, 7.34, 10.881], [8.857, 5.958, 11.742], [3.565, 8.89, 7.871], [4.25, 2.17, 5.959], [10.13, 8.272, 11.844], [8.183, 1.992, 12.337], [6.973, 5.397, 23.192], [0.12, 7.47, 20.024], [4.261, 5.634, 23.291], [4.374, 8.528, 19.533], [8.196, 6.682, 15.969], [6.905, 0.358, 14.908], [6.611, 4.794, 17.05], [4.377, 1.731, 23.331], [8.285, 0.282, 23.333], [5.633, 3.777, 19.781], [9.723, 0.598, 18.179], [6.718, 7.508, 17.483], [4.5, 1.549, 18.032], [7.042, 7.324, 22.505], [1.479, 3.59, 21.722], [5.339, 7.347, 23.724], [0.058, 3.514, 23.311], [8.268, 6.96, 18.734], [2.89, 8.956, 18.327], [1.02, 4.235, 17.249], [2.314, 3.739, 15.634], [8.295, 0.623, 16.412], [8.277, 1.232, 20.873], [1.341, 6.26, 11.498], [9.635, 9.104, 23.127], [3.503, 9.567, 21.157], [4.036, 5.077, 19.583], [2.168, 6.148, 16.957], [9.058, 2.279, 19.271], [8.101, 8.082, 23.898], [8.388, 6.207, 21.36], [9.251, 5.134, 22.885], [5.768, 1.98, 21.898], [3.269, 2.124, 16.604], [2.791, 2.14, 22.249], [4.971, 5.421, 21.477], [10.354, 4.789, 15.691], [2.407, 5.046, 22.728], [3.056, 0.023, 23.491], [8.56, 9.037, 21.416], [6.463, 3.902, 21.743], [3.925, 4.133, 17.8], [6.124, 9.025, 18.769], [1.314, 0.039, 19.843], [10.334, 6.794, 23.371], [4.25, 8.96, 22.961], [8.333, 4.641, 15.98], [1.29, 0.092, 17.864], [4.708, 3.681, 23.806], [5.569, 0.041, 23.451], [8.096, 3.321, 22.79], [1.466, 2.301, 17.768], [7.458, 1.793, 18.147], [9.34, 5.558, 19.636], [2.867, 6.898, 20.176], [9.462, 1.826, 22.668], [5.486, 7.518, 15.902], [0.283, 0.376, 23.278], [8.194, 3.893, 20.262], [5.823, 2.995, 17.907], [6.905, 0.141, 21.825], [1.58, 7.323, 18.518], [9.435, 3.908, 17.977], [2.954, 7.374, 23.187], [1.764, 0.244, 21.758], [8.124, 2.592, 15.642], [1.37, 6.851, 21.979], [5.875, 8.795, 21.558], [0.161, 2.11, 21.018], [0.127, 5.148, 21.334], [0.912, 8.82, 22.094], [9.872, 0.096, 15.333], [6.518, 2.329, 14.192], [5.078, 2.855, 15.749], [8.577, 8.804, 13.799], [7.754, 4.586, 13.926], [0.346, 8.693, 17.564], [2.476, 0.388, 16.276], [9.704, 8.197, 15.546], [8.047, 9.14, 16.98], [9.589, 0.262, 12.953], [2.481, 4.035, 20.116], [5.847, 1.66, 11.688], [6.413, 8.589, 14.014], [3.351, 5.662, 13.673], [3.721, 0.237, 12.031], [0.671, 5.47, 18.767], [9.17, 8.96, 19.22], [4.258, 5.522, 15.944], [4.254, 5.236, 11.822], [4.996, 6.721, 18.636], [1.302, 4.866, 14.039]]}, "structure_after_r2SCAN": {"cell_angstrom": [10.5, 10.5, 29.0], "elements": "O O O Si O O Si Si O O O O O O Si O O Si Si O O O Si O O Si Si Si Si O O O Si Si O O O O O O O O O Si O Si O O O O O O Si Si Si O Si O Si O Si O O Si O Si Si O O O O O O O Hf Hf O O O Hf O O O Hf O Hf Hf O O O O Hf O Hf O O Hf O Hf O Hf O O Hf O Hf O O O O O O Hf O O O O Hf Hf Hf O O O O O Hf O Hf O O O Hf Hf Hf O O Hf O Hf O O O O O Eu O O O O O Eu O La O O La O O O Eu La La O Eu", "tags": "01010100010011000111100111110000001010000111001100110011100000001111001121211112211112222111111121111222212212222111221122211112121121122122112111111111111111111111", "positions_angstrom": [[1.491, 1.993, 8.724], [2.276, 4.28, 10.11], [9.067, 2.102, 5.218], [3.106, 9.578, 11.253], [9.126, 8.83, 7.376], [0.785, 7.152, 13.904], [10.117, 4.784, 8.1], [3.852, 3.66, 6.387], [1.049, 8.034, 7.443], [5.852, 8.625, 9.114], [8.272, 7.332, 5.376], [5.706, 0.946, 7.945], [7.359, 2.288, 9.516], [0.151, 10.174, 8.848], [5.2, 6.271, 7.002], [8.322, 10.027, 5.181], [3.523, 3.583, 7.947], [1.081, 0.675, 9.713], [0.893, 4.766, 10.872], [0.582, 3.924, 12.163], [2.239, 8.788, 12.379], [2.605, 4.09, 5.475], [10.39, 8.672, 8.379], [2.401, 10.237, 9.969], [6.327, 6.351, 12.591], [7.222, 2.554, 11.098], [6.662, 9.07, 10.452], [7.589, 5.351, 12.441], [1.323, 4.971, 5.85], [8.034, 4.657, 5.572], [4.728, 7.453, 5.996], [4.507, 6.543, 8.449], [7.152, 0.854, 8.696], [3.943, 8.838, 6.292], [3.717, 8.185, 10.494], [4.949, 4.838, 6.298], [10.247, 4.757, 9.704], [9.481, 3.463, 7.396], [6.614, 1.457, 5.5], [8.233, 0.871, 7.477], [0.058, 4.29, 5.11], [7.496, 10.333, 9.869], [4.004, 3.157, 12.578], [4.352, 8.079, 9.005], [1.112, 4.947, 7.478], [1.286, 8.006, 5.83], [0.435, 1.02, 11.109], [3.776, 2.193, 10.102], [4.82, 10.1, 5.865], [6.773, 6.34, 7.263], [6.968, 4.172, 11.403], [10.042, 7.553, 9.51], [9.26, 3.594, 5.779], [5.319, 1.043, 6.355], [2.709, 2.986, 9.185], [5.798, 9.313, 11.746], [4.234, 1.882, 11.628], [9.29, 6.03, 7.461], [9.034, 8.709, 5.751], [0.013, 8.662, 5.102], [8.076, 6.075, 6.379], [2.578, 8.879, 5.442], [1.52, 6.485, 5.353], [8.101, 0.973, 5.855], [7.794, 7.978, 10.717], [1.112, 7.623, 12.416], [9.252, 7.438, 10.934], [8.946, 6.039, 11.755], [3.565, 8.89, 7.871], [4.25, 2.17, 5.959], [10.297, 8.367, 11.79], [8.247, 2.018, 12.202], [6.949, 5.478, 23.003], [0.164, 7.536, 19.896], [4.237, 5.715, 23.103], [4.376, 8.604, 19.383], [8.162, 6.708, 15.829], [6.965, 0.423, 14.789], [6.653, 4.776, 16.916], [4.353, 1.812, 23.143], [8.261, 0.364, 23.145], [5.611, 3.846, 19.64], [9.756, 0.705, 17.986], [6.731, 7.605, 17.369], [4.527, 1.57, 17.918], [7.018, 7.406, 22.317], [1.455, 3.671, 21.534], [5.315, 7.428, 23.536], [0.035, 3.596, 23.122], [8.287, 7.03, 18.562], [2.912, 9.049, 18.179], [1.113, 4.287, 17.176], [2.367, 3.768, 15.548], [8.342, 0.691, 16.297], [8.264, 1.294, 20.695], [1.41, 6.291, 11.443], [9.611, 9.186, 22.938], [3.476, 9.658, 20.974], [4.032, 5.162, 19.411], [2.288, 6.183, 16.902], [9.066, 2.34, 19.118], [8.077, 8.164, 23.71], [8.364, 6.288, 21.172], [9.227, 5.215, 22.697], [5.744, 2.062, 21.71], [3.317, 2.15, 16.478], [2.767, 2.222, 22.061], [4.947, 5.502, 21.288], [10.43, 4.907, 15.651], [2.383, 5.128, 22.54], [3.032, 0.104, 23.302], [8.536, 9.119, 21.228], [6.439, 3.984, 21.555], [3.956, 4.15, 17.675], [6.123, 9.104, 18.624], [1.23, 0.054, 19.673], [10.31, 6.875, 23.183], [4.226, 9.042, 22.772], [8.42, 4.674, 15.928], [1.323, 0.156, 17.686], [4.684, 3.763, 23.617], [5.545, 0.123, 23.263], [8.072, 3.402, 22.601], [1.54, 2.325, 17.645], [7.47, 1.829, 18.004], [9.32, 5.624, 19.476], [2.886, 6.987, 20.005], [9.438, 1.907, 22.48], [5.515, 7.6, 15.786], [0.259, 0.458, 23.09], [8.178, 3.959, 20.076], [5.831, 3.027, 17.796], [6.881, 0.222, 21.637], [1.603, 7.4, 18.378], [9.488, 3.93, 17.854], [2.93, 7.456, 22.998], [1.74, 0.326, 21.569], [8.227, 2.643, 15.539], [1.347, 6.933, 21.791], [5.852, 8.876, 21.37], [0.146, 2.193, 20.834], [0.099, 5.218, 21.146], [0.889, 8.902, 21.906], [9.928, 0.125, 15.254], [6.568, 2.428, 14.068], [5.118, 2.891, 15.663], [8.587, 8.854, 13.637], [7.848, 4.609, 13.862], [0.393, 8.76, 17.413], [2.511, 0.434, 16.1], [9.752, 8.174, 15.413], [8.046, 9.205, 16.836], [9.673, 0.337, 12.919], [2.406, 4.178, 19.9], [5.868, 1.768, 11.626], [6.415, 8.689, 13.936], [3.438, 5.798, 13.582], [3.698, 0.39, 12.05], [0.593, 5.627, 18.534], [9.208, 9.09, 19.081], [4.343, 5.576, 15.835], [4.32, 5.429, 11.715], [5.023, 6.782, 18.475], [1.372, 4.9, 13.954]]}, "run_times": ["melt and quench of 2 cells with the learned potential PET-MAD, 64 runs (164 atoms): 2,066 to 4,894 s each on 4 vCPUs (AMD EPYC, Intel Xeon).", "r²SCAN relaxation in VASP, 127 runs (164 atoms): 2,316 to 6,812 s each on 16 vCPUs (AMD EPYC, Intel Xeon).", "HSE06 single point in VASP, 4 runs (164 atoms): 1,960 to 2,099 s each on 16 vCPUs (AMD EPYC)."]}